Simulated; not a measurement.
{"formula": "CaAg2F8", "space_group": "C2/c", "property": "band gap", "method": {"name": "HSE06, without phonons or spin–orbit coupling, but for the values that name the coupling", "program": "dft", "known_error": "In our one test on a compound with trivalent Cu, Ag or Au, the mixed-valent AgO, HSE06's gap was a few tenths of an eV narrower than the measured one, though it often overstates other metals' gaps between d levels."}, "notes": ["If this gap lies between the filled and the empty d levels of Ag, excitations within that shell can absorb light far below it.", "Coordinates of k are in the reciprocal axes of the conventional cell."], "caution": "The crystal's structure or ground state is in some doubt; see the notes after the results.", "structure": {"cell": {"a": 6.049, "b": 11.323, "c": 10.384, "beta": 96.39}, "sites": [["Ag", "8f", 0.1796, 0.1095, 0.0771], ["Ca", "4e", 0, 0.8501, 0.25], ["F", "8f", 0.1652, 0.0216, 0.9168], ["F", "8f", 0.032, 0.2327, 0.9687], ["F", "8f", 0.2737, 0.2943, 0.7685], ["F", "8f", 0.281, 0.0281, 0.6745]], "relaxed_in": "r²SCAN", "starting_structure": "a calculated one from the Alexandria database"}, "values": {"band_gap_eV": 3.5, "gap_type": "indirect, but nearly direct", "valence_top_at": "Γ", "conduction_bottom_at": "zone-boundary point k = (0, 1, 0)", "least_direct_gap_eV": 3.51, "least_direct_gap_at": "Γ", "band_gap_with_spin_orbit_eV": 3.48}, "ground_state": {"method": "r²SCAN", "program": "dft", "energy_above_hull_meV_per_atom": 55, "band_gap_eV": 1.87, "magnetic_order": "none"}, "notes_on_the_results": {"notes": ["The gap with spin–orbit coupling is HSE06's, less the 0.02 eV that the coupling takes from the gap in r²SCAN on this structure.", "In hindsight, the test on AgO probably shows no error of HSE06's.", "The remaining notes are on the crystal's structure and ground state.", "The crystal's relaxation moved far from the starting structure.", "The crystal lies 55 meV per atom above another structure of this formula, one built by analogy with a form of HgAu₂F₈, in space group P4/mcc."]}, "run_times": {"this_property": ["HSE06 single point with band energies (22 atoms, 30 k-points, bands at 8 k-points): 56 s on 16 vCPUs (Intel Xeon).", "r²SCAN+SOC single point with band energies (22 atoms, 30 k-points, with a search for the band edges over many further k-points): 16 s on 16 vCPUs (AMD EPYC).", "Together these used 19 vCPU-minutes.", "Of these, the runs added for a study of the band edges with spin–orbit coupling (methods run: r²SCAN+SOC) used 4.3 vCPU-minutes.", "A calculation may also rest on runs that weren't added for it."]}}